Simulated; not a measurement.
{"formula": "K3ClF2", "space_group": "Immm", "property": "relaxed structure and formation energy", "method": {"name": "r²SCAN+rVV10", "program": "dft"}, "notes": ["A learned potential took the relaxation's first steps, and DFT finished it. No distortion of lower symmetry was looked for, except any that an order of spins or orbitals brings, so the crystal may be unstable against one.", "The hull is built from a list of measured and predicted phases of these elements, in the same method. Most of those were relaxed by a learned potential and then loosely by DFT, which in a few left the potential's cell as it was.", "A label such as K1 counts that element's sites, in the structure's order.", "The formation energy is relative to bcc K, Cl₂ molecules and F₂ molecules.", "Our list of phases has no other structure of this formula, so none was compared.", "The gap of a halide in r²SCAN+rVV10 is typically 25 to 35% too narrow, by our tests."], "values": {"formation_energy_eV_per_atom": -2.703, "energy_above_hull_meV_per_atom": 38, "cohesive_energy_eV_per_atom": 3.68, "band_gap_eV": 5.8, "gap_is_direct": true, "least_direct_gap_eV": 5.8, "density_g_per_cm3": 2.28, "volume_Å3_per_atom": 23.19, "magnetic_order": "none", "dimensions_of_bonding": 3, "is_polar": false, "nearest_neighbours_Å": {"K–F": 2.52, "K–Cl": 3.27}, "neighbours": {"K1": "2 F at 2.52 Å (180° apart) and 4 Cl at 3.28 Å [KF₂Cl₄ octahedron, angles 76 to 104°]", "K2": "4 F (2 at 2.57 and 2 at 2.59 Å) and 2 Cl at 3.27 Å [KF₄Cl₂ octahedron, angles 76 to 103°]", "Cl": "8 K (4 at 3.27 and 4 at 3.28 Å)", "F": "5 K (1 at 2.52, 2 at 2.57 and 2 at 2.59 Å)"}, "shortest_distances_of_other_pairs_Å": {"K–K": 3.62}, "lowest_mixture_of_other_formulas": [{"formula": "KF", "space_group": "Fm-3m", "share_of_atoms": 0.667, "formation_energy_eV_per_atom": -2.967, "structure_is_from": "the Materials Project"}, {"formula": "KCl", "space_group": "Fm-3m", "share_of_atoms": 0.333, "formation_energy_eV_per_atom": -2.288, "structure_is_from": "the Materials Project"}], "energy_above_that_mixture_meV_per_atom": 38}, "structure": {"cell": {"a": 4.024, "b": 5.169, "c": 13.375}, "sites": [["K", "2a", 0, 0, 0], ["K", "4j", 0.5, 0, 0.3077], ["Cl", "2c", 0.5, 0.5, 0], ["F", "4i", 0, 0, 0.1886]], "relaxed_in": "r²SCAN+rVV10", "before_relaxation": {"source": "a calculated one from the Alexandria database", "space_group": "Immm", "cell": {"a": 4.15, "b": 5.292, "c": 13.662}, "sites": [["K", "2a", 0, 0, 0], ["K", "4j", 0.5, 0, 0.3035], ["Cl", "2c", 0.5, 0.5, 0], ["F", "4i", 0, 0, 0.1876]]}}, "notes_on_the_results": {"notes": ["The relaxed crystal is itself among the listed phases, one from Alexandria.", "No moments survive from a start with parallel spins.", "The band gap is direct, at Γ."], "on_the_method": {"known_error": "On compounds with a large volume per atom in our tests, it missed measured formation enthalpies by 0.06 eV per atom and volumes by 1.7% on average. Its competing phases and elements may have used any of our builds. Put on one zero, their energies agreed within 0.13 meV per atom in nine of ten, but about one magnetic run in fifty ended in another state."}}, "run_times": {"relaxation_and_ground_state": ["The learned potential PET-MAD, first guess at the structure, which DFT may not use (6 atoms): 10 s on 4 vCPUs (AMD EPYC).", "r²SCAN+rVV10 single point, 2 runs (6 atoms): 12 s (72 k-points, spin-polarised) and 16 s (288 k-points) on 4 vCPUs (Intel Xeon).", "r²SCAN+rVV10 relaxation (6 atoms, 72 k-points, 5 steps): 15 s on 4 vCPUs (Intel Xeon).", "r²SCAN+rVV10 single point with band energies, 2 runs (6 atoms, 72 k-points): 7 s (bands at 4 k-points) and 16 s (bands at 77 k-points) on 4 vCPUs (Intel Xeon).", "Together these used 5.1 vCPU-minutes."]}}